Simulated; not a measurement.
{"formula": "InTcI6", "space_group": "C2/m", "property": "band gap", "method": {"name": "HSE06, without phonons or spin–orbit coupling", "program": "dft", "known_error": "In our one test on a magnet of a 4d or 5d metal HSE06's gap was about 2 eV wider than the measured one, and in 44 magnetic insulators of 3d metals it missed by 0.7 eV on average."}, "notes": ["Whether the gap is direct is judged in the zone of the magnetic cell, which is twice as large as the crystal's primitive cell and folds its bands.", "Spin–orbit coupling, which is left out, may change this gap.", "The remaining notes are on the crystal's structure and ground state.", "r²SCAN+rVV10 can choose the wrong magnetic order, or give one to a crystal that really has none."], "values": {"band_gap_eV": 1.52, "gap_type": "direct", "least_direct_gap_eV": 1.52, "band_gap_with_spin_orbit_eV": null}, "structure": {"cell": {"a": 7.03, "b": 12.261, "c": 7.182, "beta": 95.36}, "sites": [["In", "2a", 0, 0, 0], ["Tc", "2c", 0, 0, 0.5], ["I", "4i", 0.3149, 0, 0.7582], ["I", "8j", 0.1567, 0.1554, 0.2839]], "relaxed_in": "r²SCAN+rVV10", "starting_structure": "a calculated one from the Alexandria database"}, "ground_state": {"method": "r²SCAN+rVV10", "program": "dft", "energy_above_hull_meV_per_atom": 49, "band_gap_eV": 0.78, "band_gap_with_spin_orbit_eV": 0.74, "magnetic_order": "antiferromagnetic"}, "notes_on_the_results": {"notes": ["HSE06 with spin–orbit coupling isn't set up here for magnets. The change that the coupling makes in r²SCAN+rVV10 would leave a gap of 1.49 eV, but what it does to this partly filled shell there needn't hold in HSE06."]}, "run_times": {"this_property": ["HSE06 single point with band energies (16 atoms, 12 k-points, bands at 3 k-points, spin-polarised): 1.9 min on 16 vCPUs (Intel Xeon)."]}}